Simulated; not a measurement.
{"formula": "LaMnGa4", "space_group": "Cmcm", "property": "relaxed structure and formation energy", "method": {"name": "r²SCAN", "program": "dft", "known_error": "On magnetic metals in our tests, it missed measured formation enthalpies by 0.08 eV per atom and volumes by 2% on average. Its competing phases and elements may have used any of our builds. Put on one zero, their energies agreed within 0.13 meV per atom in nine of ten, but about one magnetic run in fifty ended in another state."}, "notes": ["A learned potential took the relaxation's first steps, and DFT finished it. No distortion of lower symmetry was looked for, except any that an order of spins or orbitals brings, so the crystal may be unstable against one.", "The hull is built from a list of measured and predicted phases of these elements, in the same method. Most of those were relaxed by a learned potential and then loosely by DFT, which in a few left the potential's cell as it was.", "In our tests the cohesive energies of 22 transition metals missed by 0.4 eV per atom on average, and a compound carries its elements' errors in proportion.", "The states at the Fermi level are averaged over about 0.1 eV.", "A label such as Ga1 counts that element's sites, in the structure's order.", "Our list of phases has no other structure of this formula, so none was compared.", "r²SCAN can give a metal moments that are too large, or that the real one lacks, and can choose the wrong order."], "structure": {"cell": {"a": 4.314, "b": 16.41, "c": 6.575}, "sites": [["La", "4c", 0, 0.3887, 0.25], ["Mn", "4c", 0, 0.7274, 0.25], ["Ga", "4a", 0, 0, 0], ["Ga", "4c", 0, 0.576, 0.25], ["Ga", "8f", 0, 0.1783, 0.0556]], "relaxed_in": "r²SCAN", "before_relaxation": {"source": "a guess, made by putting other elements into a known structure and scaling its cell", "space_group": "Cmcm", "cell": {"a": 4.24, "b": 15.891, "c": 6.783}, "sites": [["La", "4c", 0, 0.3827, 0.25], ["Mn", "4c", 0, 0.7245, 0.25], ["Ga", "4a", 0, 0, 0], ["Ga", "4c", 0, 0.5725, 0.25], ["Ga", "8f", 0, 0.1864, 0.0515]]}}, "values": {"formation_energy_eV_per_atom": -0.436, "energy_above_hull_meV_per_atom": 97, "cohesive_energy_eV_per_atom": 3.52, "band_gap_eV": 0.0, "states_at_fermi_level_per_eV_per_atom": 0.43, "unenhanced_sommerfeld_coefficient_mJ_per_K2_per_mol_of_atoms": 1.02, "density_g_per_cm3": 6.75, "volume_Å3_per_atom": 19.39, "magnetic_order": "antiferromagnetic", "kind_of_order_is_decided_in_this_method": true, "net_moment_μB_per_formula_unit": 0.0, "dimensions_of_bonding": 3, "is_polar": false, "nearest_neighbours_Å": {"Mn–Ga": 2.49, "Ga–Ga": 2.56, "La–Ga": 3.07}, "neighbours": {"La": "13 Ga at 3.07 to 3.68 Å and 2 Mn at 3.41 Å", "Mn": "7 Ga (1 at 2.49, 2 at 2.54 and 4 at 2.63 Å) and 2 La at 3.41 Å", "Ga1": "8 Ga (2 at 2.95, 4 at 2.98 and 2 at 3.29 Å) and 4 La at 3.27 Å [cuboctahedron]", "Ga2": "1 Mn at 2.49 Å, 8 Ga (4 at 2.98 and 4 at 3.02 Å) and 3 La (1 at 3.07 and 2 at 3.34 Å) [distorted cuboctahedron]", "Ga3": "3 Mn (1 at 2.54 and 2 at 2.63 Å), 6 Ga (1 at 2.56 and 5 at 2.95 to 3.27 Å) and 3 La (2 at 3.15 and 1 at 3.68 Å)"}, "lowest_mixture_of_other_formulas": [{"formula": "LaGa3", "space_group": "C2/m", "share_of_atoms": 0.667, "formation_energy_eV_per_atom": -0.682, "structure_is_by_analogy": true}, {"formula": "MnGa", "space_group": "P4/mmm", "share_of_atoms": 0.333, "formation_energy_eV_per_atom": -0.236, "structure_is_from": "the Materials Project"}], "energy_above_that_mixture_meV_per_atom": 97}, "notes_on_the_results": {"notes": ["The formation energy is relative to double hcp La, antiferromagnetic δ-Mn (lower in r²SCAN than its usual form) and α-Ga."]}, "run_times": {"relaxation_and_ground_state": ["The learned potential PET-OMat, first guess at the structure, which DFT may not use (12 atoms): 7 s on 4 vCPUs (AMD EPYC).", "r²SCAN single point, 3 runs (12 atoms, spin-polarised): from 20 s (48 k-points) to 32 s (160 k-points, light settings) on 4 vCPUs (AMD EPYC), summing to 75 s.", "r²SCAN single point, 9 runs (spin-polarised): from 11 s (12 atoms, 192 k-points, light settings) to 37 s (24 atoms, 192 k-points) on 16 vCPUs (AMD EPYC), summing to 2.7 min.", "r²SCAN relaxation, 2 runs (spin-polarised): 20 s (12 atoms, 162 k-points, 6 steps) and 33 s (24 atoms, 84 k-points, 5 steps) on 16 vCPUs (AMD EPYC).", "r²SCAN single point with band energies (24 atoms, 192 k-points, bands at 126 k-points, spin-polarised): 93 s on 16 vCPUs (AMD EPYC).", "Together these used 88 vCPU-minutes."]}}